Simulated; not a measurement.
{"step": "Ta(CH3)3Cl2* + H* → Ta(CH3)3Cl* + HCl*", "covered_by": "H*, 24 in the cell, or 17.2 a nm²", "face": "Al₃Ta(110)", "about": "Part of a network of reactions for the thermal atomic layer deposition of Al3Ta on itself. The slab was cut from the crystal at rev-vdW-DF2's lattice (a = 3.846, c = 8.550 Å), and is 8.1 Å thick, with its lowest 57% of atoms held and Al outermost. In rev-vdW-DF2 it had the lowest surface energy of 23 endings of 9 low-index faces that aren't polar, each in its smallest cell, at chemical potentials midway between those of the film's equilibria with its two neighbouring solids. In rev-vdW-DF2's tests of this slab with Cl, CO and an adatom, a finer k-mesh than the energies' moved an energy of adsorption by up to 0.01 eV (0.7%), a wider cell (where the site was the same) by 0.01 eV (0.6%), and more held layers by 0.04 eV (2.3%), where the percentages are of those energies' mean size.", "method": "Plane-wave PAW DFT in our DFT code. rev-vdW-DF2 made the structures and vibrations, from starts that learned potentials proposed, and r²SCAN+rVV10, optB88-vdW and RPBE are single points on those structures. optB88-vdW is close kin to rev-vdW-DF2, so their agreement shows little. RPBE has no dispersion, so it binds large fragments too weakly, to the slab and to each other. A star marks what is adsorbed. Energies are electronic, with no zero-point energy unless they say so. PET-MAD ran with D3 dispersion. The slab is Al66Ta18, with its lowest 48 atoms held, in a cell of 1.40 nm² by 27.5 Å, with a dipole correction. Its k-mesh is 2×2 shifted for structures and 3×3 for energies, which are extrapolated from a Gaussian smearing of 0.2 eV. Each energy had a search for lower electronic states. rev-vdW-DF2's also tested for a magnet, and the other methods have spin only where it found one. In a bond or a structure the slab's atoms are marked (s) and the layer's (l), and z is from the slab's highest atom under the layer alone. Atoms count as bonded within 1.22 times the sum of their covalent radii plus 0.1 Å, and hollows of different stacking aren't told apart. Wavenumbers are with the slab held still, so by the reduced mass the stretch of a bond to one of its atoms is too low, by up to about half where that atom is much the lighter. The layer is held still too, so the stretch of a heavy atom's bond to one of its light atoms can be several times too low. The layer's copies are spectators, and whatever the equation names is added to them. Every structure has that same count, which stay whole on the slab but are arranged anew, and its energy is taken against the layer alone, as its own search arranged it, which needn't be the lowest way. What is added can squeeze the spectators into the rest of a small cell, which can cost more than on a wide face at this coverage. Only a metal atom that is added, bare or in a complex, may bond to spectators, and not if one of its ligands is their like. Any other bond to one counts as another species, and so as another step. Whether such a layer would form, or last at a process's temperature, isn't tested here. Each reactant and product is at its lowest found, in a cell of its own with the whole layer. But Ta(CH3)3Cl2* was sought by landing the free molecule, so a lower form may lie behind a barrier. A path may pass through such a form, and the values still count from the given one.", "the_layer_alone_in_rev-vdW-DF2": {"copies_by_their_bonds": {"H to 2 Al": 11, "H to 1 Al and 1 Ta": 6, "H to 1 Al": 3, "H to 2 Al and 1 Ta": 2, "H to 1 Ta": 2}, "copies_under_a_slab_atom": 1, "it_rebuilds_the_face": "It moves atoms of the slab by up to about 1.6 Å."}, "search": "The learned potential PET-MAD began 36 scans and 80 guesses with the bonds half made, tried tops in 96 further arrangements of the spectators, and refined the lowest. DFT tried 2 of its lowest paths, and a lower one may exist. Moves between sites, of the spectators too, are taken to be faster than the step.", "known_errors": ["Against 15 barriers of small molecules on Ru, Rh, Ir and NiAl, derived from measurements (three are those of functionals that match molecular beams, one of them RPBE), the mean absolute error was 0.41 eV (46% of the mean size) in rev-vdW-DF2, 0.50 (55%) in r²SCAN+rVV10, 0.35 (39%) in optB88-vdW and 0.16 (18%) in RPBE. On average rev-vdW-DF2 put the 7 from the gas 0.56 eV (77%) too low, the 5 splittings on the surface 0.29 eV (31%) too low and the 3 recombinations 0.28 eV (22%) too high. In rev-vdW-DF2, 29 differences between them of over 0.2 eV (0.87 on average) were 58% off, and 86% had the right sign. So rev-vdW-DF2 missed our pass mark (0.2 eV and 25%, with differences under 50% off and 85% right in sign). RPBE met it. Trends between faces are barely tested. No measured case had a halogen, a precursor or a large ligand, or was on Mo or a silicide.", "In all 26 whole reactions that were checked against tabulated enthalpies (of metal halides, carbonyls and RuO₄), all four methods put the way from the gaseous precursor to the film too far uphill, by a mean 1.6 to 1.9 eV a molecule (47% to 57% of the mean size). Their spread doesn't show this error, and how it's shared among the steps is unknown.", "That check is of clean faces. Among spectators only two values were checked, water's binding among O on Ru and CO's barrier to burning among O on Rh (with 0.44 of a layer, against the measured 0.5), and the mean absolute error was 0.18 eV (20% of the mean size) in rev-vdW-DF2, 0.33 (37%) in r²SCAN+rVV10, 0.18 (21%) in optB88-vdW and 0.27 (30%) in RPBE. These are too few for a pass.", "A lower arrangement may exist. A fragment that is no step's reactant has seldom had such a start.", "Of 161 random states and tops on covered faces, a search twice as long from another seed found one lower by over 0.1 eV for 29 (18%), by 1.12 eV at most, and only a higher one for 25. It found one for 1 of the 2 that had none.", "In 14 random cases with no spin in the narrower cells, VASP's r²SCAN+rVV10 gave the saddles' heights over their two ends within 0.008 eV of this program's on average (1.0% of their mean size), and 0.04 eV at worst."], "outcome": "On the lowest proposed path DFT couldn't converge this step's saddle, so the barrier is only an estimate, which may be too high or too low. The top is no stationary point: DFT relaxed it with its reacting coordinates held where PET-MAD's path was highest, and with springs on any other bond within the adsorbate that was about to part. Its distances from the slab were held too, as a first relaxation slid away from that point or was otherwise unsound. ", "in_rev-vdW-DF2": {"apart": {"Ta(CH3)3Cl2*": "Cl to 1 Al; Ta to a spectator's H", "H*": "H to 1 Al"}, "at_the_top": {"bonds_to_the_slab_Å": {"Ta1–Al(s)": [3.09, 3.2]}, "own_bonds_Å": {"Ta1–C2": 2.16, "Ta1–C6": 2.17, "Ta1–C10": 2.15, "Ta1–Cl14": 2.32, "Cl15–H16": 1.31}, "bader_charge_e": 0.04, "bader_charges_e": {"Ta1": 2.04, "C2": -0.5, "C6": -0.43, "C10": -0.45, "Cl14": -0.55, "Cl15": -0.35}, "work_function_eV": {"the_layer_alone": 4.42, "with_it": 4.54}, "wavenumbers_cm-1": "295i 173i 27 37 46 61 68 80 82 96 109 120 148 173 179 206 221 229 238 340 451 474 495 520 549 597 614 650 680 1146 1156 1165 1351 1354 1368 1371 1375 1380 2419 2868 2882 2894 2947 2957 2966 3004 3018 3023", "to_the_nearest_spectators_Å": ["Ta1–H(l) 1.88", "H3–H(l) 1.78", "H7–H(l) 1.96"]}}, "notes": ["The clean face's top is no saddle."], "notes_on_the_results": {"doubts": ["Ta(CH3)3Cl2*, with the layer, moves an atom of the slab by about 1.59 Å, so it doesn't simply lie on the face as that was cut.", "H*, with the layer, moves an atom of the slab by about 1.66 Å, so it doesn't simply lie on the face as that was cut.", "The top, with the layer, moves an atom of the slab by about 1.89 Å, so it doesn't simply lie on the face as that was cut."]}, "run_times": ["a search for a fragment's layers with the learned potential PET-MAD (117 atoms): 1,854 s on 16 vCPUs (AMD EPYC).", "anneals by molecular dynamics, and relaxations with a learned potential, and not DFT (108 atoms): 93 s on one shared H100.", "relaxations with a learned potential, and not DFT (108 atoms): 1 s on one shared H100.", "rev-vdW-DF2 relaxation of a slab in our DFT code, 5 runs (108 atoms): 49 to 251 s each on 16 vCPUs (AMD EPYC, Intel Xeon).", "rev-vdW-DF2 single point on a slab in our DFT code, with a search for lower electronic states, 4 runs (108 to 124 atoms): 101 to 525 s each on 16 vCPUs (AMD EPYC, Intel Xeon).", "a search for a fragment's poses with the learned potential PET-MAD (99 atoms): 643 s on 16 vCPUs (AMD EPYC).", "a search for a step's saddles with the learned potential PET-MAD, 2 runs (100 to 124 atoms): 2,610 to 4,938 s each on 16 vCPUs (AMD EPYC, Intel Xeon).", "a search for a fragment's poses among spectators with the learned potential PET-MAD (123 atoms): 1,368 s on 16 vCPUs (Intel Xeon).", "rev-vdW-DF2 search for a saddle and its ends in our DFT code, with the learned potential PET-MAD choosing the steps (124 atoms): 6,638 s on 16 vCPUs (Intel Xeon).", "r²SCAN+rVV10 single point on a slab in our DFT code, with a search for lower electronic states, 2 runs (108 to 124 atoms): 303 to 330 s each on 16 vCPUs (Intel Xeon).", "optB88-vdW single point on a slab in our DFT code, with a search for lower electronic states, 2 runs (108 to 124 atoms): 110 to 209 s each on 16 vCPUs (Intel Xeon).", "RPBE single point on a slab in our DFT code, with a search for lower electronic states, 2 runs (108 to 124 atoms): 35 to 196 s each on 16 vCPUs (AMD EPYC, Intel Xeon).", "rev-vdW-DF2 relaxation of a held top in our DFT code, with the learned potential PET-MAD choosing the steps (124 atoms): 269 s on 16 vCPUs (Intel Xeon).", "rev-vdW-DF2 force constants of an adsorbate by finite differences in our DFT code, 3 runs (124 atoms): 713 to 999 s each on 16 vCPUs (Intel Xeon)."]}